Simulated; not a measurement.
{"formula": "CaYNiS3", "space_group": "Cmcm", "property": "plasma frequency and Fermi velocity", "method": {"name": "r²SCAN", "program": "The DFT code and BoltzTraP2 26.3.1", "known_error": "In our tests on 28 metals, its plasma frequencies missed the measured ones by 13% in the median and were mostly too high, most of all in the magnets Fe and FeSn, at 1.7 and 2.6 times the measured."}, "notes": ["BoltzTraP2 interpolated the bands from 1045 irreducible k-points. The sums over the Fermi surface are at 300 K, without spin–orbit coupling. The plasma frequency is Drude's, unscreened. All electrons are taken to have one mean free path λ, which isn't calculated. Correlations that make electrons heavier are left out.", "These are the figures of the magnetic order that is given, and can change much with that order.", "The remaining notes are on the crystal's structure and ground state.", "Without a U, r²SCAN can turn an insulating sulfide or selenide with moments into a metal, as r²SCAN did GaV₄S₈ in our tests, though most such metals had no gap in HSE06 either.", "r²SCAN can give a metal moments that are too large, or that the real one lacks, and can choose the wrong order."], "caution": "The crystal's structure or ground state is in some doubt; see the notes after the results.", "values": {"plasma_frequency_eV": 1.48, "rms_fermi_velocity_1e5_m_per_s": 2.34, "resistivity_times_mean_free_path_1e-16_ohm_m2": 55.5, "lowest_plasma_frequency_eV": 0.38, "highest_plasma_frequency_eV": 2.09, "resistivity_times_mean_free_path_along_best_axis_1e-16_ohm_m2": 26.5, "resistivity_times_mean_free_path_along_worst_axis_1e-16_ohm_m2": 669, "spin_polarisation_of_current_percent": -100}, "structure": {"cell": {"a": 3.819, "b": 12.56, "c": 10.201}, "sites": [["Ca", "4c", 0, 0.2456, 0.25], ["Y", "4a", 0, 0, 0], ["Ni", "4c", 0, 0.5157, 0.25], ["S", "4c", 0, 0.9144, 0.25], ["S", "8f", 0, 0.3616, 0.5824]], "relaxed_in": "r²SCAN", "starting_structure": "a calculated one from the Alexandria database"}, "ground_state": {"method": "r²SCAN", "program": "dft", "energy_above_hull_meV_per_atom": 83, "magnetic_order": "ferromagnetic", "kind_of_order_is_decided_in_this_method": false}, "notes_on_the_results": {"notes": ["The plasma frequency is 2.09 eV along a, 1.45 along c and 0.38 along b, with a root mean square of 1.48.", "The resistivity times λ is 26.5 × 10⁻¹⁶ Ω m² along a, 67.3 along c and 669 along b, with a harmonic mean of 55.5.", "The mean plasma frequency is 0.00 eV for the majority spin and 1.48 eV for the minority spin, which add in squares. In these sums the two spins have 0.00 and 0.31 states per eV and atom. With one relaxation time, the current's spin polarisation is 100%, in favour of the minority spin.", "The remaining notes are on the crystal's structure and ground state.", "The magnetic order is undecided, since the lowest states are too close to rank with confidence."]}, "run_times": {"this_property": ["r²SCAN single point with band energies, 8 runs (12 atoms, 432 k-points, spin-polarised): from 27 s (bands at 66 k-points) to 55 s (bands at 522 k-points) on 16 vCPUs (AMD EPYC), summing to 5.2 min.", "BoltzTraP2, band interpolation and Boltzmann transport, 4 runs (12 atoms, 8 bands): from 4 s (66 irreducible k-points) to 8 s (1,045 irreducible k-points) on 4 vCPUs (AMD EPYC), summing to 20 s.", "Together these used 84 vCPU-minutes."]}}